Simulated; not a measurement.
{"formula": "Ag2CrF8", "space_group": "P-1", "property": "phonon spectrum", "method": {"name": "harmonic phonons by finite displacements in r²SCAN", "program": "Our DFT code for the forces and phonopy 4.13 for the interpolation, with our own scripts for the force constants and sums", "known_error": "In our tests of r²SCAN, 11 of 136 crystals with a measured structure had an imaginary mode, and in 7 crystals whose lowest mode was at 20i to 73i cm⁻¹, VASP's lay within 9 cm⁻¹ of it."}, "notes": ["The force constants are from frozen waves at 8 distinct wavevectors, on a superlattice that is at least 8 Å across. The softest waves were calculated again with more k-points.", "The zone's boundary is listed only where a wave doubles the cell.", "A negative frequency is an imaginary one.", "Wavevectors q are in the reciprocal axes of the conventional cell.", "The remaining notes are on the crystal's structure and ground state.", "r²SCAN can choose the wrong magnetic order, or give one to a crystal that really has none."], "caution": "Some of these results are doubtful; see the notes after them.", "structure": {"cell": {"a": 4.219, "b": 5.315, "c": 6.708, "alpha": 68.28, "beta": 90.03, "gamma": 91.8}, "sites": [["Ag", "2i", 0.2291, 0.2916, 0.4131], ["Cr", "1a", 0, 0, 0], ["F", "2i", 0.2525, 0.0986, 0.7564], ["F", "2i", 0.2283, 0.7101, 0.1308], ["F", "2i", 0.2413, 0.2018, 0.1084], ["F", "2i", 0.2692, 0.7044, 0.5711]], "relaxed_in": "r²SCAN", "starting_structure": "a calculated one from the Alexandria database"}, "values": {"has_imaginary_modes": true, "most_imaginary_frequency_cm-1": -41, "most_imaginary_at": "Γ", "highest_frequency_cm-1": 666, "optical_frequencies_at_gamma_cm-1": [-41, 59, 63, 70, 74, 89, 124, 161, 184, 185, 194, 201, 215, 241, 263, 290, 296, 300, 318, 334, 344, 356, 438, 439, 453, 470, 529, 577, 586, 634], "frequencies_at_zone_boundary_cm-1": {"q = (0, 0, 1/2)": [-28, 28, 43, 45, 64, 66, 70, 108, 122, 130, 155, 172, 186, 201, 201, 218, 223, 260, 270, 281, 298, 319, 337, 358, 374, 437, 441, 459, 479, 525, 582, 585, 626], "q = (1/2, 0, 0)": [-15, 61, 65, 66, 76, 88, 108, 119, 142, 147, 154, 161, 161, 181, 194, 201, 228, 236, 262, 269, 278, 305, 310, 313, 342, 346, 376, 463, 470, 537, 566, 576, 649], "q = (0, 1/2, 1/2)": [21, 30, 52, 58, 59, 61, 77, 119, 124, 159, 164, 176, 182, 195, 198, 227, 227, 251, 278, 289, 309, 314, 334, 344, 366, 439, 439, 465, 506, 516, 545, 577, 666], "q = (0, 1/2, 0)": [27, 43, 51, 52, 53, 69, 81, 116, 121, 153, 158, 179, 180, 187, 202, 221, 229, 248, 282, 297, 308, 309, 340, 341, 361, 438, 440, 470, 503, 523, 547, 580, 661], "q = (1/2, 0, 1/2)": [46, 53, 59, 91, 102, 113, 119, 137, 137, 145, 152, 166, 172, 184, 189, 194, 204, 236, 247, 267, 272, 300, 308, 314, 344, 344, 395, 467, 482, 527, 569, 571, 646], "q = (1/2, 1/2, 0)": [52, 69, 74, 96, 115, 125, 129, 132, 134, 145, 150, 162, 163, 188, 196, 198, 200, 234, 260, 265, 273, 296, 318, 323, 339, 344, 377, 466, 515, 533, 540, 585, 637], "q = (1/2, 1/2, 1/2)": [58, 65, 79, 93, 114, 127, 130, 131, 134, 137, 148, 164, 181, 190, 195, 197, 203, 234, 261, 263, 269, 297, 316, 321, 341, 341, 380, 470, 518, 529, 538, 580, 640]}, "dispersion_cm-1": {"(ζ, 0, 0)": {"ζ = 0": [-41, 0, 0, 0, 59, 63, 70, 74, 89, 124, 161, 184, 185, 194, 201, 215, 241, 263, 290, 296, 300, 318, 334, 344, 356, 438, 439, 453, 470, 529, 577, 586, 634], "ζ = 1/6*": [-42, 15, 20, 61, 64, 75, 90, 95, 102, 118, 152, 173, 177, 187, 195, 209, 239, 255, 283, 300, 304, 320, 335, 341, 363, 406, 409, 456, 469, 531, 576, 585, 636], "ζ = 1/4*": [-41, 28, 33, 64, 76, 93, 99, 112, 120, 126, 143, 164, 167, 179, 187, 201, 236, 248, 280, 301, 308, 320, 334, 343, 365, 373, 376, 459, 469, 533, 573, 583, 640], "ζ = 1/2": [-15, 61, 65, 66, 76, 88, 108, 119, 142, 147, 154, 161, 161, 181, 194, 201, 228, 236, 262, 269, 278, 305, 310, 313, 342, 346, 376, 463, 470, 537, 566, 576, 649]}, "(0, ζ, 0)": {"ζ = 0": [-41, 0, 0, 0, 59, 63, 70, 74, 89, 124, 161, 184, 185, 194, 201, 215, 241, 263, 290, 296, 300, 318, 334, 344, 356, 438, 439, 453, 470, 529, 577, 586, 634], "ζ = 1/4*": [19, 20, 37, 50, 63, 70, 71, 84, 105, 138, 166, 176, 183, 193, 202, 217, 231, 266, 278, 298, 302, 316, 337, 343, 358, 438, 440, 470, 475, 527, 553, 600, 643], "ζ = 1/2": [27, 43, 51, 52, 53, 69, 81, 116, 121, 153, 158, 179, 180, 187, 202, 221, 229, 248, 282, 297, 308, 309, 340, 341, 361, 438, 440, 470, 503, 523, 547, 580, 661]}, "(0, 0, ζ)": {"ζ = 0": [-41, 0, 0, 0, 59, 63, 70, 74, 89, 124, 161, 184, 185, 194, 201, 215, 241, 263, 290, 296, 300, 318, 334, 344, 356, 438, 439, 453, 470, 529, 577, 586, 634], "ζ = 1/4*": [-34, 18, 21, 59, 63, 66, 69, 81, 97, 126, 166, 174, 186, 194, 209, 216, 227, 263, 278, 290, 298, 319, 335, 352, 365, 437, 440, 456, 475, 526, 580, 585, 630], "ζ = 1/2": [-28, 28, 43, 45, 64, 66, 70, 108, 122, 130, 155, 172, 186, 201, 201, 218, 223, 260, 270, 281, 298, 319, 337, 358, 374, 437, 441, 459, 479, 525, 582, 585, 626]}}, "density_of_states": {"bin_width_cm-1": 40, "percent_of_modes": [3, 9, 10, 11, 12, 6, 6, 10, 8, 4, 2, 4, 2, 5, 4, 2, 2], "percent_imaginary": 0.7}, "mean_frequency_cm-1": null, "zero_point_energy_meV_per_atom": null, "vibrational_entropy_J_per_K_mol_atoms": null, "isochoric_heat_capacity_J_per_K_mol_atoms": null}, "ground_state": {"method": "r²SCAN", "program": "our DFT code", "energy_above_hull_meV_per_atom": 55, "magnetic_order": "antiferromagnetic"}, "notes_on_the_results": {"notes": ["With so small a gap the electrons are smeared by 0.15 eV, as a metal's are, which can put some of them across it.", "The band gap in r²SCAN is too small for Born charges, so the LO–TO splitting is left out near Γ, and the top of each band of modes may be too low. So may the highest frequency, and any gap between the bands may be too wide or not be real.", "There are imaginary modes at 3 of the 8 wavevectors that were calculated. The lowest calculated mode is 41i cm⁻¹ at Γ. It has 50% of its kinetic energy on F and 40% on Ag, and moves the atoms mostly along b. F moves furthest. So the crystal would distort at 0 K, unless zero-point motion prevents it. Heat can make such a structure stable, which harmonic phonons can't show.", "The sums over the modes don't count as values, since they need every mode to be real. With every imaginary mode, which is 0.7% of all, taken as a real one of the same size, the sums over the zone give a mean frequency of 262 cm⁻¹, a zero-point energy of 48.8 meV per atom, and at 298 K an entropy of 27.6 and a heat capacity of 21.2 J/(K·mol of atoms). The lowest gap in the spectrum runs from 441 to 453 cm⁻¹.", "The forces are those of its calculated antiferromagnetic order at 0 K.", "The dispersion's lines are in the reciprocal axes of the conventional cell, and run from Γ up to the wave that doubles the primitive cell. A point with * is interpolated, which is least sure for the lowest branches, and can make a real mode imaginary. On a superlattice under 10 Å across, a low mode with * can be off by half or more, as one was in our test of HfVGe. A mode with * that lies below the lowest calculated one may be the interpolation's own error. Without the LO–TO splitting, its longitudinal modes may be too low at ζ = 0, and any interpolated point is less sure.", "The remaining notes are on the crystal's structure and ground state.", "Without a U, the gap in r²SCAN of a compound with moments on an open d shell can be several times too narrow."]}, "run_times": {"this_property": ["Our DFT code, r²SCAN single point, 272 runs (spin-polarised): from 90 s (22 atoms, 240 k-points) to 11 min (44 atoms, 288 k-points) on 16 vCPUs, summing to 17 h.", "phonopy, phonon spectrum and thermal properties from given force constants (11 atoms): 3 s on 4 vCPUs (AMD EPYC).", "phonopy, phonon density of states from given force constants (11 atoms): 2 s on 4 vCPUs (AMD EPYC).", "phonopy, phonon dispersion from given force constants (11 atoms): 1 s on 4 vCPUs (AMD EPYC).", "Together these used 279 vCPU-hours."]}}